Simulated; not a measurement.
{"formula": "SrIrIn6", "space_group": "Pmma", "property": "surface energy and work function", "of": {"face": "(0 0 1)", "terminations": ["2 In, with In at 1.08 Å beneath it as cut", "In, with Sr at 1.11 Å beneath it as cut"]}, "method": {"name": "r²SCAN on a slab", "program": "dft", "known_error": "In our r²SCAN tests, work functions were 0.2 eV too low on average and up to 0.7 (37 faces of 16 crystals), and five elements' mean surface energies within 21% of measurement; compounds' are untested."}, "notes": ["The surface stress is rough: in our test on one face of a metal, it went from 0.8 to 1.9 N/m with the mesh and the thickness.", "The cut breaks 16.0 In–In (3.02 to 3.25 Å) and 16.0 Sr–In (3.27 to 3.76 Å) bonds per nm², for the two new faces together.", "The slab's two sides differ, so its energy and stress are their means, and any pair of numbers is in the order of the terminations.", "The slab is bare and stoichiometric. A learned potential (PET-OMat) chose its cut and starting positions, from which r²SCAN relaxed it, with its middle held. A reconstruction may have been missed, and no other thickness was tried.", "The values leave out spin–orbit coupling."], "structure": {"cell": {"a": 8.554, "b": 4.376, "c": 10.613}, "sites": [["Sr", "2e", 0.25, 0, 0.2937], ["Ir", "2e", 0.25, 0, 0.8579], ["In", "2a", 0, 0, 0], ["In", "2d", 0, 0.5, 0.5], ["In", "2e", 0.25, 0, 0.6021], ["In", "2f", 0.25, 0.5, 0.0428], ["In", "4j", 0.0612, 0.5, 0.7802]], "relaxed_in": "r²SCAN", "starting_structure": "a calculated one from the Open Quantum Materials Database", "slab": {"atoms": 16, "thickness_A": 10.6, "surface_cell": {"a": 4.38, "b": 8.55, "gamma": 90.0}}}, "values": {"mean_surface_energy_J_per_m2": 0.78, "work_function_eV": [4.26, 3.88], "mean_tensile_surface_stress_averaged_over_directions_N_per_m": 0.8, "outer_atoms_move_out_from_slab_middle_A": [{"In": 0.11}, {"In": 0.06}]}, "ground_state": {"method": "r²SCAN", "program": "dft", "energy_above_hull_meV_per_atom": 0, "magnetic_order": "none"}, "notes_on_the_results": {"notes": ["Another cut of this face gives 0.83 J/m², as the mean of its two sides.", "Another cut of this face gives 0.79 J/m²."]}, "run_times": {"this_property": ["The learned potential PET-OMat, first guess at the structure, which DFT may not use (16 atoms): 16 s on 4 vCPUs (AMD EPYC).", "The learned potential PET-OMat, screening and relaxations of candidate slabs, 3 runs (at most 112 atoms): from 48 s (1 face) to 6.3 min (13 faces) on 16 vCPUs (AMD EPYC), summing to 7.9 min.", "r²SCAN relaxation in a fixed cell, 8 runs (cell with vacuum): from 29 s (16 atoms, 45 k-points, 5 steps) to 3.8 min (64 atoms, 20 k-points, 7 steps) on 16 vCPUs (AMD EPYC), summing to 13 min.", "r²SCAN single point, 12 runs: from 17 s (16 atoms, 637 k-points) to 3.1 min (64 atoms, 42 k-points, cell with vacuum) on 16 vCPUs (AMD EPYC), summing to 12 min.", "Together these used 8.8 vCPU-hours.", "These runs were for 8 cuts of its faces together."]}}